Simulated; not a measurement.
{"formula": "SnO2", "crystal": "SnO2", "space_group": "P4_2/mnm", "property": "how much a point defect lowers the lattice thermal conductivity", "of": {"defect": "P on O's site", "site": "4f (0.3058, 0.3058, 0)", "charge": 3, "unpaired_electrons": 0, "guest's_distance_from_that_site_in_r²SCAN_Å": 1.34, "masses_amu": {"P": 31.0, "O": 16.0}, "1e20_per_cm3_as_percent_of_the_atoms": 0.12}, "series": ["Defects on O's site in SnO2, at a charge of +3, as scatterers of heat", "P on O's site in SnO2, at each charge, as a scatterer of heat", "P on O's site in different crystals, at a charge of +3, as a scatterer of heat"], "method": {"programs": "VASP 6.6.1 for the forces, phono3py 4.13 for three-phonon scattering and the Boltzmann equation, FourPhonon 1.3 for four-phonon scattering, and our own scripts for the sum over the three lowest branches, isotope scattering (by Tamura's formula), relaxations, force constants and T-matrix", "steps": ["The defect's spin and starting structure were taken from a separate search of ours in VASP, among several structures. ", "It was relaxed in r²SCAN in supercells of 72 and 192 sites, and from r²SCAN's structure in HSE06 and in PBEsol in 72, each at that method's own lattice constants, in a uniform background charge. Its distances and stretching constants are given for the large supercell in r²SCAN, and for the small one in the other two.", "In each of those, force constants were calculated for the guest and its first neighbours, and for any far-moved or spin-bearing atoms and their neighbours, by moves of ±0.02 Å, with symmetry used for equivalent atoms. In r²SCAN's small supercell that was done for the nearest 23 atoms, out to about the second neighbours, and every method takes the outer ones' part from there. HSE06 and PBEsol take the change from the small supercell to the large one from r²SCAN. Further out, to about 9 Å, the change in the force constants comes from the defect's strain and the pure crystal's third-order constants.", "Each phonon's rate of scattering is the T-matrix's, which holds to all orders for one defect in an endless crystal (after Mingo and others, 2010). It's averaged over the defect's orientations, multiplied by the concentration, and added to the phonon's other rates. A rate that is given for a frequency is a weighted mean over the phonons within about 12% of it, each scaled to it as the fourth power (or within about 20% and as the square, for the pure crystal's). So near a sharp resonance it can be far from the rate at that very frequency. Mass and bonds interfere, so their separate parts don't add up to the whole. A resonance here is a frequency at which one scattering channel's phase shift rises through an odd multiple of π/2, where that channel scatters as strongly as it can. It may be sharp or very broad, and is counted only if the shift goes on by at least 0.1π before it falls back. The shifts are found with the crystal's spectrum smoothed over about 0.2% of its highest frequency, so a resonance that needs a sharper feature of that spectrum, such as a flat band's edge, isn't counted. In 200 tests on coarser grids of frequencies and wavevectors, 96% gave the same result within 3%. In the others the lowest resonance moved by up to 60%, or was found on only one grid.", "The pure crystal was relaxed in each method, at 0 K and with no thermal expansion. HSE06's was relaxed in r²SCAN with the hybrid's change in the forces and stress added, as found in a supercell of 72 atoms.", "Its harmonic force constants come from moving each atom by ±0.02 Å, in r²SCAN in a supercell of 192 atoms. HSE06's and PBEsol's are those, plus the method's own difference from r²SCAN in 72 atoms. Each supercell has one k-point, away from Γ, and a cutoff of 420 eV. The dipoles' long-range part has VASP's Born charges in PBEsol, and the electronic permittivity in r²SCAN from our DFT code. It's multiplied by 1.06 in HSE06 and 0.89 in PBEsol, as fitted to their distant force constants.", "Its third- and fourth-order constants were fitted to the forces in small, randomly shaken supercells, in r²SCAN and in PBEsol. HSE06 has no fit of its own. It takes r²SCAN's, with the third order multiplied by 1.00, the ratio of the two methods' cubic forces in one shaken supercell.", "The conductivity is the lattice's alone, with three-phonon, four-phonon and natural isotope scattering, and is a mean over directions unless one is named. Relaxation times were summed over a mesh of 7,225 wavevectors, except in the three lowest branches, which our own script summed over 6,000 distinct ones that crowd towards Γ. There the three- and four-phonon rates are interpolated, with the three-phonon ones near Γ calculated on meshes two and four times as fine. For longer waves than were calculated, both are taken to fall as the square of the frequency. What the full solution of the Boltzmann equation adds to the relaxation times' result was taken from a mesh of 1,053 wavevectors, and the tunnelling between branches was added."], "known_error": "This method missed our pass mark against measurements at 300 K. For 11 impurities that give few free carriers, r²SCAN's added thermal resistivity is typically off by a factor of 1.6, either way, where the mark was 1.5. The worst three are off by 2.5 to 3, and the conductivity itself typically by 22%. Of 21 pairs of their samples that differ clearly, 15 are in the right order. A twelfth impurity gave no result. No oxide is in that check. It's much worse for dopants that give free carriers. For five in Si, 3C-SiC and GaN, the measured added resistivity is typically four times r²SCAN's, and can be far more, probably because the carriers' own scattering is left out. So these values aren't those of a crystal with that many free carriers. The change in the force constants is cut off beyond the nearest atoms, in every method alike. Against r²SCAN's own forces for a frozen sound wave, on ten dopants, that put the bonds' part of the scattering off by about 10% in the middle of the acoustic band, and by a typical factor of 1.5 (2.7 at worst) at the lowest frequencies tested, either way. Against published calculations of 12 defects, r²SCAN's added resistivity is within 40% for nine. For three shallow dopants it's about two to four times smaller than theirs, which we haven't explained."}, "structure": {"host": {"sites_in_r²SCAN": [["Sn", "2a", 0.0, 0.0, 0.0], ["O", "4f", 0.3058, 0.3058, 0.0]], "starting_structure": "a measured one from the Crystallography Open Database"}, "the_guest's_place_in_r²SCAN_as_fractions_of_the_cell": [0.245, 0.03, 0.001], "nearby_atoms_in_r²SCAN_in_Å_from_the_guest_with_x_along_a_and_y_in_the_plane_of_a_and_b": [["P", 0.0, 0.0, 0.0], ["O", -0.04, -0.89, 1.37], ["O", -0.04, -0.89, -1.37], ["Sn", -2.39, 0.19, 0.0], ["O", 2.18, -1.6, 0.0], ["O", -2.26, 0.88, 1.87], ["O", -2.26, 0.88, -1.88], ["Sn", 1.3, 2.25, 1.69], ["Sn", 1.3, 2.25, -1.69], ["O", 2.68, 0.76, 1.59], ["O", -2.69, -1.74, 0.0], ["O", 2.68, 0.76, -1.59], ["Sn", 1.27, -2.56, 1.61], ["Sn", 1.27, -2.56, -1.61], ["O", 0.3, -3.42, 0.0], ["O", 0.3, 1.27, 3.2], ["O", 0.3, 1.27, -3.2], ["Sn", -1.2, -0.12, 3.27], ["Sn", -1.2, -0.12, -3.27]]}, "notes": {"on all the methods": ["These values are for this defect alone, spread at random, with no clusters or precipitates. The higher concentrations may be far more than the crystal can dissolve.", "A charged defect comes with free carriers or with other defects that balance its charge, and their own scattering is left out, as is any heat that carriers conduct. For a shallow dopant, the free carriers can scatter more than the dopant does.", "The charge's pull on the ions is included only within the supercell. In 16 tests in r²SCAN, carrying it on to 11 Å by Coulomb's law typically raised the added resistivity by about 10% (from −4 to +21%), so it's probably a little low here, unless other charges screen that pull. The rates at the lowest frequencies typically rose by half, and at most nearly threefold, while some others fell. In 56 more tests it moved the lowest resonance by over 10% in about a tenth, and at most by a factor of two.", "In r²SCAN the guest has moved 1.3 Å off the site of the O that it replaces, so it isn't a plain substitution, and is more like an interstitial beside a vacancy.", "Spin–orbit coupling is left out.", "In r²SCAN, the added resistivity at 1e20 per cm³ changes by 2.7% without the finest mesh of wavevectors, by relaxation times, and by 0.85% if the second neighbours' own force constants come from the strain alone.", "The pure crystal's own force constants and scattering rates were calculated once beforehand, in 563 core-hours, which the runs below leave out.", "VASP prints its BRMIX warning once in a charged cell's first, rough run, since that starts from neutral atoms' density. That one is harmless."]}, "run_times": ["r²SCAN relaxation in VASP (72 atoms): 1,216 s on 16 vCPUs (AMD EPYC).", "r²SCAN force constants in VASP, 4 runs (72 atoms): 1,031 to 1,876 s each on 16 vCPUs (AMD EPYC, Intel Xeon).", "the change in the force constants, and the supercell's stability, 8 runs: 1 to 3 s each on 4 vCPUs (AMD EPYC, Intel Xeon).", "r²SCAN relaxation in VASP, 3 runs (192 atoms): 852 to 2,342 s each on 32 vCPUs (AMD EPYC, Intel Xeon).", "r²SCAN force constants in VASP, 10 runs (192 atoms): 3,065 to 5,763 s each on 32 vCPUs (AMD EPYC, Intel Xeon).", "the T-matrix, and the Boltzmann equation in phono3py, 3 runs: 211 to 290 s each on 16 vCPUs (AMD EPYC, Intel Xeon).", "the scattering's phase shifts, for any resonances, 3 runs: 46 to 74 s each on 16 vCPUs (AMD EPYC).", "HSE06 relaxation in VASP (72 atoms): 1,246 s on 32 vCPUs (AMD EPYC).", "HSE06 force constants in VASP, 10 runs (72 atoms): 1,186 to 2,365 s each on 32 vCPUs (AMD EPYC, Intel Xeon).", "PBEsol relaxation in VASP (72 atoms): 434 s on 16 vCPUs (Intel Xeon).", "PBEsol force constants in VASP (72 atoms): 2,685 s on 16 vCPUs (AMD EPYC)."]}